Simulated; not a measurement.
{"formula": "Au2O(SeO3)2", "space_group": "Pba2", "property": "point defect", "of": {"defect": "interstitial Cu"}, "method": {"name": "r²SCAN+rVV10 supercell at one k-point, searched from several starting structures in PBEsol, relaxed in VASP, given its energies by single points in our DFT code, corrected for its size, and set against HSE06's band edges", "program": "VASP 6.6.1 for the supercells' structures, with our DFT code for their energies, our DFT code for the band edges and the permittivity, and pydefect 0.10.1 for the correction", "known_error": "Twenty-nine levels of Ti to Cu, nearly all in tetrahedral semiconductors, were 0.2 eV from measured ones on average, but both in gaps of over 3.5 eV were 0.8 too high; formation energies were 0.5 eV off for Schottky and Frenkel pairs, nearly all in halides, and a like calculation of neutral oxygen vacancies was 0.8 eV off. All those tests but the oxygen vacancies' had VASP's energies for the supercells, and not our DFT code's. The cells weren't relaxed again in our DFT code, which would usually change the energies only slightly."}, "notes": ["Charges from +3 to −1 were calculated, in a supercell of 88 atoms whose images lie 10.5 Å apart. There, at one mean-value k-point, away from Γ, VASP relaxed 15 defect structures with PBEsol, and then, with r²SCAN+rVV10, the best at each charge that the defect held. A relaxation stops, often at its first step in the second functional, once it is predicted to gain under 4 meV more in the first or 8 meV in the second, and that gain is counted. One that runs out of steps may have up to 50 meV left. The size correction (after Kumagai and Oba) uses a static permittivity of 4.3 to 9.6 by axis.", "By these energies the crystal can't form from O₂ at 1000 K and 1 bar (−1.10 eV for O), so, of the growths that its competing phases allow, the one that needs the least of that gas is taken, whether or not it is the best. These energies put the crystal 5 meV per atom above its competing phases of other formulas, which is within the functional's error, so it is taken as level with them, which narrows the chemical potentials' range or fixes them. From its element at 0 K, whatever else that would form, it costs 1.51 eV less.", "The remaining notes are on the crystal's structure and ground state.", "In our tests on compounds of Rh, Ir, Pd, Pt or Au with oxygen or a halogen, the gap in r²SCAN+rVV10 was typically 30 to 50% narrower than HSE06's, which may itself be too wide."], "caution": "Some of these results are doubtful; see the notes after them.", "structure": {"cell": {"a": 6.911, "b": 11.419, "c": 3.977}, "sites": [["Au", "4c", 0.1927, 0.0645, 0], ["Se", "4c", 0.1059, 0.3271, 0.2644], ["O", "2a", 0, 0, 0.6879], ["O", "4c", 0.0324, 0.2107, 0.0148], ["O", "4c", 0.1223, 0.6247, 0.3614], ["O", "4c", 0.1587, 0.4173, 0.9298]], "relaxed_in": "r²SCAN+rVV10", "starting_structure": "a calculated one from the Materials Project"}, "values": {"host_band_gap_eV": 3.0, "stable_charges": [2, 1, 0], "further_charges_may_be_stable": true, "transition_levels": [{"charges": "+2/+1", "above_valence_band_eV": 0.81, "below_conduction_band_eV": 2.19}, {"charges": "+1/0", "above_valence_band_eV": null, "below_conduction_band_eV": null}], "formation_energy_with_fermi_level_at_valence_band_top_eV": {"+2": -0.59, "+1": 0.21, "0": null}, "formation_energy_with_fermi_level_in_mid_gap_eV": 1.71, "growth_for_these_energies": {"chemical_potentials_from_elements_at_0_K_eV": {"Cu": -1.51}, "in_equilibrium_with": ["elemental Au", "solid Au₂O₃ from the Materials Project", "solid CuAuO₂ from the Materials Project"]}, "unpaired_electrons": {"+2": 1, "+1": 0, "0": 1}}, "ground_state": {"method": "r²SCAN+rVV10", "program": "our DFT code", "energy_above_hull_meV_per_atom": 5, "magnetic_order": "none"}, "notes_on_the_results": {"notes": ["Aligned by the mean electrostatic potential, HSE06's valence-band top lies 0.88 eV below r²SCAN+rVV10's, and its conduction-band bottom 0.48 eV above r²SCAN+rVV10's, whose gap is 1.64 eV with the supercell's settings. These values leave out spin–orbit coupling, which widens the ground state's gap by 0.03 eV. Unless it is said below, a deep level stays put while those edges move, so its depth changes by that edge's shift.", "The formation energies and levels are from single points in our DFT code with r²SCAN+rVV10, at the same k-point, on the structures that VASP relaxed: the perfect cell's and the defect's at charges of +3, +2, +1, 0 and −1, and also as the trapped electron distorts it. The elements' energies are our DFT code's too, as the chemical potentials are. The structures, the spins, the orbitals that decide which states count and the relaxation that follows a capture are VASP's. So are r²SCAN's own gap and band edges above.", "It isn't known whether the defect can turn negative.", "At a charge of +1, it has 4 O at 1.98 to 2.40 Å and 1 Se at 2.40 Å. At a charge of +2, with one unpaired electron and 58% of the atoms' spin on one Cu, it has 4 O at 2.00 to 2.18 Å. At a charge of 0 the defect has the localised electron. 41% of its orbital is on one Au, with 32% in all on three O nearby. The Au's 4 bonds to O, of 1.97 to 2.04 Å, lengthen by between 0.07 and 0.26 Å. Farther out, one Cu at 3.10 Å moves most, by 0.71 Å.", "The following capture's numbers are only for information, and aren't settled, since the energy of one of its two charges isn't. At a charge of 0 the defect can capture a hole from the valence-band top, which frees 2.11 eV. The atoms then move, by 7.5 amu^½ Å in mass-weighted distance, and give 0.60 eV to phonons, so the emission peaks at 1.51 eV. Of that relaxation, 0.11 eV is the correction for the cell's size, mostly for the ions' polarisation beyond it. The motion and its forces are only those within the cell. By the forces that set off that motion, the phonons' mean energy is 50 meV, and so the Huang–Rhys factor is 12. That makes the band 0.41 eV wide at half its height in the cold, and 0.47 eV at 300 K. The two states' parabolas cross 0.96 eV up, which is the classical barrier to capture without light. Any error in HSE06's gap passes into these energies.", "At a charge of +3 at least one starting structure didn't settle, or rearranged the whole cell, and is left out. Where Cu has a partly filled d or f shell, its levels are less sure, since r²SCAN misplaces such a shell.", "At a charge of 0 the electron is loosely trapped. In our tests such ones came out up to 1.1 eV deeper than in HSE06, so that charge's energy and levels aren't settled.", "These numbers aren't settled, and are only for information. With the Fermi level at the valence-band top, the formation energy came out at 2.32 eV at a charge of 0 and 5.86 eV at −1. A localised carrier's energy is from an orbital of the distorted cell without it, and moves with its band edge from r²SCAN to HSE06. Counted from the valence-band top, the runs put the level (+1/0) at 2.11 eV.", "With the Fermi level at the valence-band top, the formation energy is 1.48 eV at a charge of +3. By these runs that charge is never stable, and in a larger cell the defect may not keep it.", "With the Fermi level less than 0.30 eV above the valence-band top its energy is below zero, so it would form until it had pushed the Fermi level back.", "The level (+2/+1) lies inside r²SCAN's own valence band, and would leave the gap if it moved with that edge to HSE06's. Each charge's spin was chosen at a k-point that splits degenerate levels, and in PBEsol unless another came close there, so a higher one may be the true one. Only its likeliest places were calculated, so a lower one may have been missed. Only the nearest neighbours are listed, so longer bonds may be left out. HSE06 often makes so wide a gap too narrow, by a few tenths of an eV or, in the widest, by over 2 eV, so levels may lie further from one edge or both than is given, and one just inside the true gap may be missed. The edges' error also passes into the formation energies of charged states, and of those with a shallow or localised carrier."]}, "run_times": {"this_property": ["Our DFT code, r²SCAN single point, 2 runs (22 atoms): 20 s (30 k-points) and 49 s (120 k-points) on 4 vCPUs (AMD EPYC).", "Our DFT code, r²SCAN single point with band energies (22 atoms, 30 k-points, bands at 72 k-points): 19 s on 16 vCPUs (AMD EPYC).", "Our DFT code, r²SCAN single point with band energies, 3 runs (22 atoms): from 22 s (30 k-points, bands at 8 k-points) to 32 s (30 k-points, bands at 26 k-points) on 4 vCPUs (AMD EPYC), summing to 81 s.", "Our DFT code, HSE06 single point with band energies (22 atoms, 30 k-points, bands at 2 k-points): 1.9 min on 16 vCPUs (AMD EPYC).", "Our DFT code, r²SCAN DFPT Γ-point phonons, permittivity and Born charges with their ground state (22 atoms, 48 k-points, further k-points of its own for the field's response): 12 min on 4 vCPUs (Intel Xeon Platinum 8124M).", "pydefect, finite-size charge corrections, 25 runs: 2 to 4 s each on 4 vCPUs, summing to 60 s.", "Our DFT code, r²SCAN+rVV10 single point, 7 runs (1 k-point): from 48 s (89 atoms, charged cell) to 4.1 min (89 atoms, spin-polarised, charged cell) on 4 vCPUs (Intel Xeon), summing to 16 min.", "Our DFT code, r²SCAN+rVV10 single point with band energies, 2 runs (22 atoms, 72 k-points): 48 s (bands at 14 k-points) and 87 s (bands at 4 k-points) on 4 vCPUs (Intel Xeon).", "Its runs, timed or not, include those on the perfect crystal, and any on an element, but not those behind its hull of competing phases."]}}